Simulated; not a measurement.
{"formula": "BeTe", "space_group": "F-43m", "property": "the elastic constants, and the bulk, shear and Young's moduli", "method": {"name": "small strains, starting from the crystal as relaxed in PBE", "program": "our DFT code", "run_in": "PBE", "as_run": ["Our DFT code strained the relaxed crystal, in PBE."], "in_general": "The cell is strained slightly along each independent direction, its atoms are relaxed, and the elastic constants are read from the stresses, in the ground state's own method and magnetic order. The moduli are Hill's means for a dense polycrystal at 0 K. They say how a perfect crystal gives at first, and nothing of when it yields or breaks. Our DFT code, VASP or ABINIT gives the forces and stresses, and our own scripts fit the constants to them. Outside our DFT code they also relax the atoms, and they correct VASP's stress for its cutoff."}, "notes": ["Our DFT code strained the relaxed crystal, in PBE."], "values": {"bulk_modulus_in_GPa": 56, "shear_modulus_in_GPa": 40, "Young's_modulus_in_GPa": 98}, "structure": {"cell": {"a": 5.665}, "sites": [["Be", "4a", 0, 0, 0], ["Te", "4c", 0.25, 0.25, 0.25]], "relaxed_in": "PBE", "starting_structure": "a calculated one from the Materials Project"}, "notes_on_the_results": {"notes": ["Elastic constants in GPa (atoms relaxed under strains of about 1%): C₁₁ = 96.4, C₁₂ = 36.3, C₄₄ = 49.4.", "A polycrystal, by Hill's mean: bulk modulus 56.3 GPa, shear modulus 40.5 GPa, Young's modulus 97.9 GPa, Poisson's ratio 0.21."]}, "run_times": {"this_calculation": ["Our DFT code, PBE relaxation in a fixed cell for the elastic constants, 2 runs (2 atoms, 7×7×7 k-mesh, 3 steps): 3 to 12 s each on 4 vCPUs (Intel Xeon)."]}}